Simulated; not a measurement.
{"property": "adsorption energy", "adsorbate": "EtSH", "adsorbate_name": "ethanethiol", "adsorbate_formula": "C2H6S", "surface": "Pt(111), with a quarter layer of O in fcc hollows (2×2)", "series": ["Adsorption of EtSH on metals with adsorbed O, changing the metal, with its usual cover of O"], "definition": "The energy of the slab with one adsorbate, less those of the relaxed clean slab and the free adsorbate, so that a negative one means binding. It has no zero-point, thermal or spin–orbit term.", "method": "Plane-wave PAW DFT, with a dipole correction and Gaussian smearing of 0.2 eV, extrapolated to none. r²SCAN+rVV10 relaxed the slabs at a cutoff of 570 eV with a shifted 2×2 mesh, and their energies are single points with a Γ-centred 3×3 mesh. rev-vdW-DF2 and vdW-DF2 each relaxed the lowest structure and its references again, with no search of its own (so a looser form may be lower in it) and with the slab scaled to its own lattice, at 510 eV (570 for vdW-DF2). The free adsorbate is in a box, at Γ with 0.01 eV of smearing, relaxed from a conformer that the learned potential OrbMol chose. The DFT code's cutoffs are the middle of a smooth edge, and its single points have its search for lower electronic states. The slab's runs have no spin.", "slab": "The slab was cut from the bulk crystal, with 4 atomic layers. The lowest 2 are held at the bulk's places. Its cell has 64 Pt and 4 O, and one adsorbate on one side, which is 0.94 per nm².", "search": "The learned potential PET-MAD with D3 and another learned potential proposed poses from 240 starts and 48 further moves. DFT took a few steps in 10 trials, and went on to relax 5. The search was for the whole molecule, and didn't look for its reactions, whose products may lie much lower. Starts were put in contact, so a barrier may lie between the gas and a structure here.", "known_errors": "This sort of face wasn't checked against measurements. On others r²SCAN+rVV10 mostly bound small adsorbates too strongly, with mean errors of 23% for atoms, radicals and CO on bare metals, 31% for other molecules there and 41% on bare conducting compounds. Against the RPA on its own structures, on Cu, Ru, Mo and TiN, r²SCAN+rVV10 bound molecules more strongly by 0.42 eV on average (44%, in 38 cases), and atoms and radicals by 0.45 eV (12%, in 17). rev-vdW-DF2 did so by 21% and 13%. In 70 random cases, two searches that were at least as thorough as this one differed by over 0.05 eV in five (by up to 1.2 eV, or about 50%), and in a sixth only one of them found a minimum with the molecule whole. So a lower structure is missed in a few per cent or more. In 25 cases, 1.3 to 2 times the area moved the energy by 0.02 eV on average (1%), and 0.19 at most. On ten metallic faces two more held layers moved CO's and O's energies by 0.06 eV on average (2%), and by 0.13 at most.", "adsorption_energy_eV": {"r²SCAN+rVV10": -1.63, "rev-vdW-DF2": -1.43, "vdW-DF2": -1.02}, "agreement": "The 3 functionals agree on the sign. They span 0.61 eV, or 37% of r²SCAN+rVV10's value.", "log10_of_the_desorption_rate_per_s": {"about": "Only an estimate, which takes the binding energy for the barrier. Its prefactor of 1e16 per second is assumed, and could be off by two or three powers of ten. Each 0.1 eV of error in the energy is about another, and r²SCAN+rVV10 mostly binds too strongly, so the true rate is probably higher, and may lie outside the range. A reaction may come first.", "150 °C": {"r²SCAN+rVV10": -3, "range_over_the_functionals": [-3, 4]}, "300 °C": {"r²SCAN+rVV10": 2, "range_over_the_functionals": [2, 7]}}, "in_r²SCAN+rVV10": {"geometry": {"about": "A bond here is a distance within 0.4 Å of the sum of two covalent radii, or 0.3 Å with H.", "binding": "Its S is bonded to 1 Pt of the surface. It donates 1 hydrogen bond.", "bonds_to_the_surface": {"adsorbate S (which had bonds to 1 C and 1 H) to surface Pt": {"ang": [2.31], "bond_index_ICOBI": [0.46]}}, "hydrogen_bonds_ang": [{"adsorbate S–H···O": 2.27}], "height_of_its_lowest_S_over_the_outermost_O_ang": 1.18, "its_most_changed_bonds_free_and_adsorbed_ang": {"S–C": [[1.822, 1.833]]}, "angles_free_and_adsorbed_deg": {"at its bonded S": [[96.6], [96.6]]}, "largest_move_in_the_slab_but_for_H_ang": {"Pt": 0.18}, "shortest_distance_to_its_periodic_images_ang": 7.36}, "parts_of_the_energy_eV": {"straining_the_slab": 0.14, "straining_the_adsorbate": 0.05, "joining_the_two_in_those_shapes": -1.82}, "rVV10's_term_within_the_whole_eV": -0.44, "bader_charges_e": {"net_on_the_adsorbate's_atoms": 0.35, "at_its_closest_bonds_before_and_after": {"adsorbate S (which had bonds to 1 C and 1 H)": [0.0, 0.15], "surface Pt": [-0.06, 0.0]}}, "dipole_of_the_free_adsorbate_debye": 1.72, "work_function_clean_and_covered_eV": [5.89, 4.73], "d_band_centre_of_the_clean_site_from_the_fermi_level_eV": {"Pt": -2.42}, "other_relaxed_structures": [{"binding": "Its S is bonded to 1 Pt of the surface.", "closest_bonds": ["adsorbate S (which had bonds to 1 C and 1 H) to surface Pt, 2.30 Å"], "energy_from_the_same_zero_eV": -1.62}, {"binding": "It has become C2H6OS (with O from the slab, bonded to the surface's Pt). Within the slab 3 Pt–O bonds opened.", "energy_from_the_same_zero_eV": -1.35}], "structure": {"about": "In Å, from the slab's nearest atom, with z along the outward normal.", "cell_ang": [[11.102, 0.0, 0.0], [-5.551, 9.615, 0.0], [0.0, 0.0, 29.0]], "adsorbate": ["C -1.63 1.74 2.39", "C -0.17 2.09 2.23", "S 0.02 3.60 1.19", "H -1.72 0.87 3.04", "H -2.20 2.56 2.83", "H -2.09 1.48 1.43", "H 0.29 2.38 3.18", "H 0.41 1.28 1.78", "H 1.35 3.76 1.39"], "nearest_atoms_of_the_slab": ["O 0.00 0.00 0.00", "O 2.78 4.84 0.01", "Pt 0.00 3.23 -1.09", "Pt -1.44 0.84 -1.16", "Pt 2.79 3.18 -1.15", "Pt 1.44 0.84 -1.14", "Pt -2.80 3.18 -1.14", "Pt 1.35 5.69 -1.17", "O -2.78 4.85 0.00", "Pt -4.12 0.86 -1.13", "Pt -1.36 5.69 -1.16"]}}, "as_the_other_functionals_relaxed_it": {"rev-vdW-DF2": {"lattice_longer_by_percent": 0.7, "bond_from_its_S_to_Pt_ang": 2.34}, "vdW-DF2": {"lattice_longer_by_percent": 4.9, "binding": "Its S is bonded to 1 Pt of the surface.", "bond_from_its_S_to_Pt_ang": 2.45}}, "orbital_levels_from_the_vacuum_eV": {"about": "An empty level within 1.2 eV of the vacuum is left out.", "r²SCAN+rVV10": {"free_adsorbate": {"highest_filled": -5.78}}}, "runs_below": "They are those on the slab with its adsorbate, and any that ran out of memory. The references' had like inputs, and are left out with their warnings. The first steps were stopped after six on purpose, which the DFT code can call a failure.", "run_times": ["relaxations with a learned potential, and not DFT (77 atoms): 9 s on one shared H100.", "search for poses with the learned potential PET-MAD-S 1.6.0 and D3 (77 atoms): 1,078 s on 16 vCPUs (AMD EPYC).", "r²SCAN+rVV10 first steps from several poses in the DFT code, 3 runs (77 atoms): 440 to 1,785 s each on 8 vCPUs (AMD EPYC, Intel Xeon).", "r²SCAN+rVV10 relaxation, 5 runs (77 atoms): 110 to 1,436 s each on 8 vCPUs (AMD EPYC, Intel Xeon).", "r²SCAN+rVV10 single point, 3 runs (77 atoms): 547 to 1,507 s each on 8 vCPUs (AMD EPYC, Intel Xeon).", "rev-vdW-DF2 relaxation (77 atoms): 188 s on 8 vCPUs (Intel Xeon).", "rev-vdW-DF2 single point (77 atoms): 158 s on 8 vCPUs (Intel Xeon).", "vdW-DF2 relaxation (77 atoms): 446 s on 8 vCPUs (AMD EPYC).", "vdW-DF2 single point (77 atoms): 117 s on 16 vCPUs (AMD EPYC)."]}